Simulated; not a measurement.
{"formula": "Ba2RhN", "space_group": "P4/mmm", "property": "a calculation that gave no result", "of": {"calculation": "magnetocrystalline anisotropy", "settings": {"functional": "r2SCAN", "self-consistent": false}}, "method": {"name": "magnetocrystalline anisotropy, for the crystal as relaxed in r²SCAN+rVV10", "program": "dft"}, "caution": "The crystal's structure or ground state is in some doubt; see the notes after the results.", "structure": {"cell": {"a": 5.654, "c": 3.792}, "sites": [["Ba", "2e", 0, 0.5, 0.5], ["Rh", "1a", 0, 0, 0], ["N", "1b", 0, 0, 0.5]], "relaxed_in": "r²SCAN+rVV10", "starting_structure": "a calculated one from the Alexandria database"}, "ground_state": {"method": "r²SCAN+rVV10", "program": "dft", "energy_above_hull_meV_per_atom": 5, "magnetic_order": "ferromagnetic", "kind_of_order_is_decided_in_this_method": false}, "notes_on_the_results": {"notes": ["The anisotropy is not settled, since the spins' response to spin–orbit coupling could not be solved.", "The remaining notes are on the crystal's structure and ground state.", "The magnetic order is undecided, since no order with opposed spins was tried. DFT often gives a metal weak moments that the real one lacks, so this one's may not be real."]}, "run_times": {"this_calculation": ["r²SCAN single point with force-theorem magnetic anisotropy, stopped by an error (4 atoms, 432 k-points, spin-polarised): 20 s on 16 vCPUs (AMD EPYC)."]}}